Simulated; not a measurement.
{"formula": "TiCuGe", "space_group": "Pnma", "property": "dilute substitutional solute", "of": {"solute": "Ga"}, "method": {"name": "r²SCAN supercell, relaxed in a fixed cell and corrected for its strain", "program": "dft", "known_error": "In pure non-magnetic metals, plain r²SCAN missed 22 measured heats of solution by 0.13 eV on average and up to 0.5, 32 changes of volume by 0.6 Å³ and up to 3.8, with transition metals' the worst, and 18 bindings with a vacancy by 0.07 eV and up to 0.2, and all three heats at saturation were 0.3 to 0.7 eV too high; no compound was checked."}, "notes": ["One atom of Ga took the place of one of Ge or Cu or Ti in a supercell of 48 atoms that repeats every 9.6 Å, and the atoms were relaxed in the fixed cell. Each of three unlike sites was calculated.", "The remaining notes are on the crystal's structure and ground state.", "A real form can lie above another if it is made at high pressure or temperature. DFT can also misrank two forms, as r²SCAN puts rutile above anatase, and hcp Co above bcc."], "structure": {"cell": {"a": 6.263, "b": 3.799, "c": 7.246}, "sites": [["Ti", "4c", 0.0212, 0.25, 0.1847], ["Cu", "4c", 0.1526, 0.25, 0.5672], ["Ge", "4c", 0.2632, 0.25, 0.8832]], "relaxed_in": "r²SCAN", "starting_structure": "a calculated one from the Materials Project"}, "values": {"replaces": "Ge", "heat_of_solution_from_its_element_eV": 0.02, "chemical_potential_of_the_replaced_atom_for_that_heat_from_its_element_eV": -0.27, "heat_of_solution_at_saturation_eV": 0.47, "change_of_volume_Å3_per_solute_atom": 0.4}, "ground_state": {"method": "r²SCAN", "program": "dft", "energy_above_hull_meV_per_atom": 22, "magnetic_order": "none"}, "notes_on_the_results": {"notes": ["Its heat of solution on Ge is 0.02 eV, counted from α-Ga (space group Cmce). That is for the growth of the host that favours the solute most, with a chemical potential, counted from the element at 0 K, of −0.27 eV for Ge, in equilibrium with elemental Cu and solid Ti₅Ge₄ from the Materials Project. The heat would be 0.42 eV on Cu and 1.24 eV on Ti, in the growth that favours each. So those differences needn't be site preferences. The Ga prefers the site of Ge to that of Cu by 0.46 eV where the host is grown poorest in Ge, the site of Ge to that of Cu by 0.13 eV where it is poorest in Cu, and the site of Ge to that of Cu by 0.19 eV where it is poorest in Ti. At saturation the heat on Ge is 0.47 eV, with chemical potentials, counted from the elements at 0 K, of −0.45 eV for Ga and −0.27 eV for Ge, in equilibrium with solid Ti₅Ge₄ from the Materials Project and solid Cu₅Ga (structure by analogy). That heat depends on how stable solid Cu₅Ga really is, for which only a predicted structure was used. The higher the heat at saturation, the less dissolves.", "With the Ga on Ge, relaxing moves the nearest atoms: 4 Cu by under 0.01 Å; 5 Ti by 0.01 Å outwards. The Ga stays on the site, and as nearest neighbours has 4 Cu at 2.38 to 2.47 Å and 5 Ti at 2.65 to 2.76 Å. By the cell's stress and the host's bulk modulus, each atom of Ga would swell the crystal by 0.4 Å³, or 3% of a mean atom's volume. This state has no moments, and no run started with one on the solute.", "On Cu the Ga would change the volume by +4.0 Å³, and has 4 Ge at 2.47 to 2.61 Å and 5 Ti at 2.76 to 2.84 Å. On Ti it would change the volume by +3.3 Å³, and has 5 Ge at 2.63 to 2.81 Å and 6 Cu at 2.85 to 2.97 Å.", "No site between the atoms was calculated. Each cell was relaxed again after the Ga had been pushed 0.3 Å off its place, so that no symmetry could hold it. That gained no more than 0.02 eV. A lower form may still have been missed. Zero-point motion and the entropy of vibrations are left out.", "The remaining notes are on the crystal's structure and ground state.", "The crystal lies 22 meV per atom above another structure of this formula, one built by analogy with a form of HfCuGe, in space group I4/mmm."]}, "run_times": {"this_property": ["Choice of a supercell: 2 s on 16 vCPUs (AMD EPYC).", "r²SCAN single point (12 atoms, 864 k-points): 95 s on 4 vCPUs (AMD EPYC 7R43).", "r²SCAN single point, 8 runs: from 14 s (12 atoms, 864 k-points) to 2.3 min (48 atoms, 6×6×6 k-mesh) on 16 vCPUs (AMD EPYC), summing to 11 min.", "r²SCAN relaxation in a fixed cell, 9 runs (48 atoms, 3×3×3 k-mesh): from 32 s (4 steps) to 74 s (5 steps) on 16 vCPUs, summing to 6.8 min.", "Together these used 4.7 vCPU-hours.", "Its runs, timed or not, include those on the perfect crystal, but not any shared ones behind its elements' energies and its competing phases."]}}